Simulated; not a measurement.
{"formula": "CrNi12Ge3", "space_group": "P4/mmm", "property": "magnetic ground state among collinear orders", "method": {"name": "r²SCAN", "program": "dft", "known_error": "On metals of V to Ni other than oxides and halides in our tests, it told rightly whether a magnet has a net moment or is an antiferromagnet in 82 of 96, made strong magnets' net moments 14% too large on average, and gave moments to 13 of 22 that have no magnetic order. Its competing phases and elements may have used any of our builds. Put on one zero, their energies agreed within 0.13 meV per atom in nine of ten, but about one magnetic run in fifty ended in another state."}, "notes": ["The moments are spins alone, and a site's is that within a sphere whose radius is about 0.4 of its atom's shortest bond.", "A label such as Ni3 counts that element's sites, in the structure's order.", "The polarisation is averaged over about 0.1 eV.", "Moments that are too large can reverse the polarisation's sign, as they do in iron.", "r²SCAN puts the magnetic metals Cr, Fe and Co too low in energy beside many of their compounds, so one that has been made can seem unstable, most of all where that element is among its competing phases.", "In our tests r²SCAN made most magnetic metals' net moments too large, a few by over half. A weak moment can be several times too large, and even a large one may not be real."], "caution": "Some of these results are doubtful; see the notes after them.", "structure": {"cell": {"a": 3.532, "c": 14.103}, "sites": [["Cr", "1a", 0, 0, 0], ["Ni", "1c", 0.5, 0.5, 0], ["Ni", "1d", 0.5, 0.5, 0.5], ["Ni", "2h", 0.5, 0.5, 0.2497], ["Ni", "4i", 0, 0.5, 0.1238], ["Ni", "4i", 0, 0.5, 0.3745], ["Ge", "1b", 0, 0, 0.5], ["Ge", "2g", 0, 0, 0.2498]], "relaxed_in": "r²SCAN", "starting_structure": "a calculated one from the Alexandria database"}, "values": {"magnetic_order": "ferromagnetic", "kind_of_order_is_decided_in_this_method": false, "net_moment_μB_per_formula_unit": 1.81, "magnetisation_T": 0.12, "site_moments_μB": {"Cr": 2.27, "Ni3": -0.04, "Ni4": -0.13}, "spin_polarisation_at_fermi_level_percent": 40, "list_of_orders": [{"order": "parallel spins", "energy_meV_per_magnetic_atom": 0}, {"order": "spins opposed in none of the Cr–Cr pairs at 3.53 Å and all at 14.10 Å", "energy_meV_per_magnetic_atom": 0.0}, {"order": "spins opposed in 1/4 of the Cr–Cr pairs at 3.53 Å and none at 14.10 Å", "energy_meV_per_magnetic_atom": 42}, {"order": "spins opposed in all of the Cr–Cr pairs at 3.53 Å and none at 14.10 Å", "energy_meV_per_magnetic_atom": 78}]}, "ground_state": {"method": "r²SCAN", "program": "dft", "energy_above_hull_meV_per_atom": 14}, "notes_on_the_results": {"notes": ["By their coarse meshes of k-points, the list's energies can be several meV off.", "The magnetic order is undecided, since the lowest states are too close to rank with confidence. One of them has opposed spins and no net moment, and the values are for another.", "This is the lowest state found from nine collinear starts. The list's distances and energies, per Cr, are from rougher runs with fewer k-points, on the structure relaxed from parallel spins. With the full k-points, and relaxed only where that promised a gain, the best other state lies within 0.1 meV per Cr of it. The list leaves out further states, from +79 up."]}}